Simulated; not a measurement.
{"formula": "CsNiTc2O8", "space_group": "P-1", "property": "magnetic ground state among collinear orders", "method": {"name": "r²SCAN+U (U = 2.4 eV on Ni)", "program": "dft", "known_error": "On oxides and halides with a U in our tests, it told rightly whether a magnet has a net moment or is an antiferromagnet in 158 of 184, missed measured ordered moments by 0.3 μB on average, and gave an order to 10 of 11 that really have none. Its competing phases and elements may have used any of our builds. Put on one zero, their energies agreed within 0.13 meV per atom in nine of ten, but about one magnetic run in fifty ended in another state."}, "notes": ["The moments are spins alone, and a site's is that within a sphere whose radius is about 0.4 of its atom's shortest bond."], "caution": "Some of these results are doubtful; see the notes after them.", "values": {"magnetic_order": "ferromagnetic", "kind_of_order_is_decided_in_this_method": false, "net_moment_μB_per_formula_unit": 1.0, "magnetisation_T": 0.055, "site_moments_μB": {"Ni": 1.61, "Tc": -0.18}, "spin_polarisation_at_fermi_level_percent": -100, "whole_band_gap_of_the_insulating_spin_eV": 3.14, "list_of_orders_from_another_structure_or_filling": [{"order": "parallel spins with the moments on Tc reversed", "energy_meV_per_magnetic_atom": -114}, {"order": "spins opposed in none of the Ni–Ni pairs at 5.35 Å, none at 5.37 Å and all at 8.51 Å", "energy_meV_per_magnetic_atom": -112}, {"order": "spins opposed in all of the Ni–Ni pairs at 5.35 Å, all at 5.37 Å and all at 8.51 Å", "energy_meV_per_magnetic_atom": -103}, {"order": "spins opposed in all of the Ni–Ni pairs at 5.35 Å, none at 5.37 Å and none at 8.51 Å", "energy_meV_per_magnetic_atom": -58}, {"order": "parallel spins", "energy_meV_per_magnetic_atom": 0}]}, "structure": {"cell": {"a": 5.348, "b": 5.366, "c": 8.512, "alpha": 91.2, "beta": 90.32, "gamma": 119.65}, "sites": [["Cs", "1a", 0, 0, 0], ["Ni", "1b", 0, 0, 0.5], ["Tc", "2i", 0.3483, 0.6645, 0.7025], ["O", "2i", 0.0902, 0.7361, 0.6242], ["O", "2i", 0.2978, 0.3328, 0.6357], ["O", "2i", 0.3069, 0.062, 0.3412], ["O", "2i", 0.317, 0.6493, 0.9039]], "relaxed_in": "r²SCAN+U (U = 2.4 eV on Ni)", "starting_structure": "a calculated one from the Alexandria database"}, "ground_state": {"method": "r²SCAN+U", "program": "dft", "energy_above_hull_meV_per_atom": 61}, "notes_on_the_results": {"notes": ["By their coarse meshes of k-points, the list's energies can be several meV off.", "The runs in the list of orders had another structure, spin state or filling of the orbitals than the ground state, so their energies don't measure the coupling of its spins.", "The polarisation is averaged over about 0.1 eV, and is negative since it favours the minority spin.", "The crystal's relaxation began in space group P-3 with 12 atoms in the primitive cell, and didn't keep that symmetry.", "The magnetic order is undecided, since the lowest states are too close to rank with confidence. One of them has opposed spins and no net moment, and the values are for another. The pairs that O bridges at over 140° are Ni–O–Tc at 3.62 Å (148°), all opposed.", "This is the lowest state found from 26 collinear starts. The list's distances and energies, per Ni, are from rougher runs with fewer k-points, on one structure close to the final one. With the two compared states relaxed and with the full k-points, the best other state lies 1.4 meV per Ni higher. The list leaves out further states, from −44 up.", "The starting structure's symmetry leaves electrons in a partly filled degenerate level, so strains that split it were tried too, and led to this state.", "Parallel spins gain 33 meV per Ni on leaving the crystal's symmetry, under which the electrons share a degenerate level's orbitals equally. That comes from filling some of those orbitals rather than others, together with the distortion, and mostly from the filling if the atoms hardly move.", "The electrons with a U may settle in several states, and this is the lowest that a search found in this cell. A run that starts from free atoms' orbitals, with high parallel spins, ends instead in another metallic state. That lies 7 meV per atom above the lowest state that a search of the orbitals finds, with both on a starting guess that a learned potential had relaxed and DFT hadn't.", "The ground state's Fermi level lies about 0.2 eV above a gap of about 2.5 eV, with 1 electron between them for every 12 atoms. It is a half-metal, with its gap in the majority spin.", "The crystal comes out as a metal with its U, which suits insulators: a U favours moments, and an order of charges or orbitals that would open a gap can be missed."]}}